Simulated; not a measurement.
{"formula": "Sb2S3", "space_group": "Pnma", "property": "relaxed structure and ground state", "method": {"name": "r²SCAN+D3", "program": "dft", "in_general": "The crystal is relaxed with density functional theory in a plane-wave PAW code, using r²SCAN+D3, with spin. That is r²SCAN, a meta-GGA functional, with the D3(BJ) correction for dispersion forces. DFT starts from a learned potential's guess (PET-MAD or PET-OMat) where that lies near the starting structure, and from the starting structure too where the guess goes far. A few collinear magnetic orders are tried wherever a moment survives, and the relaxation keeps the starting symmetry unless such an order lowers it. All this is at 0 K, for perfectly ordered crystals, without zero-point energy, spin–orbit coupling or a Hubbard U. D3 adds an attraction between pairs of atoms, whose strength goes by their elements and their numbers of neighbours. It is used with Becke–Johnson damping and without its three-body term. D4 has one, but its pair terms differ too, since they depend on charges and have other fitted numbers. In the binding between layers, chains or molecules, that difference outweighed the triples in about half of 38 crystals that we compared. For some elements the pairs' strength can change abruptly with the number of neighbours, which put steps of up to 75 meV per atom in the energies of their measured crystals as we scaled the cells. Such steps turned up with Cr, Mn, Fe, Co, Ni, Ge, Mo, Tc, Ru, Pd, In, Sn, W, Re, Tl and Pb, though seldom with some of them."}, "structure": {"cell": {"a": 11.465, "b": 3.837, "c": 11.204}, "sites": [["Sb", "4c", 0.029, 0.25, 0.1733], ["Sb", "4c", 0.3526, 0.25, 0.9651], ["S", "4c", 0.0497, 0.25, 0.6222], ["S", "4c", 0.2045, 0.25, 0.3092], ["S", "4c", 0.3761, 0.25, 0.5609]], "relaxed_in": "r²SCAN+D3", "starting_structure": "a measured one from the Crystallography Open Database", "before_relaxation": {"space_group": "Pnma", "cell": {"a": 11.314, "b": 3.837, "c": 11.234}, "sites": [["Sb", "4c", 0.0294, 0.25, 0.174], ["Sb", "4c", 0.3506, 0.25, 0.964], ["S", "4c", 0.0498, 0.25, 0.623], ["S", "4c", 0.2078, 0.25, 0.3081], ["S", "4c", 0.3751, 0.25, 0.5612]]}}, "values": {"volume_Å3_per_atom": 24.65, "density_g_per_cm3": 4.58, "formation_energy_eV_per_atom": -0.319, "band_gap_eV": 1.49, "least_direct_gap_eV": 1.62, "magnetic_order": "none"}, "measured": ["Measured at 293 K: a = 11.314 Å, b = 3.837 Å and c = 11.234 Å (Kyono et al., Physics and Chemistry of Minerals, 2002; COD 9007051). The relaxed volume is 1.1% larger. In the measured cell, the relaxed fractional coordinates put every atom within 0.04 Å of its measured place."], "notes_on_the_results": {"notes": ["Relaxed Sb₂S₃: space group Pnma, 20 atoms in the primitive cell, 24.65 Å³ per atom, 4.58 g/cm³", "Neighbours: Sb1 has 6 S (3 at 2.52 to 2.54 and 3 at 3.12 to 3.16 Å) [SbS₃ trigonal pyramid; 1 more S at 3.73 Å]. Sb2 has 5 S (1 at 2.46, 2 at 2.68 and 2 at 2.83 Å). S1 has 5 Sb (1 at 2.46, 2 at 2.83 and 2 at 3.12 Å). S2 has 3 Sb (1 at 2.52 and 2 at 2.68 Å). S3 has 3 Sb (2 at 2.54 and 1 at 3.16 Å, the nearest two 98° apart). The shortest Sb–Sb distance is 3.84 Å.", "The strongest bonds, judged by their lengths, form chains, and the shortest contact between those is Sb–S at 3.16 Å.", "Formation energy: −0.319 eV per atom, from rhombohedral Sb (space group R-3m) and orthorhombic S₈ (space group Fddd).", "Magnetism: no moments survive from a start with parallel spins.", "Band gap (r²SCAN+D3): 1.49 eV, indirect, from Γ to the zone-boundary point k = (0, 0, 0.5). At their nearest, the two edges' k-points lie 0.28 Å⁻¹ apart. The least direct gap is 1.62 eV, at a point near k = (0, 0, 0.46). Here k is in the reciprocal axes of the conventional cell."]}, "run_times": {"this_calculation": ["r²SCAN+D3 single point (20 atoms, 20 k-points, spin-polarised): 49 s on 4 vCPUs (Intel Xeon).", "r²SCAN+D3 relaxation, 2 runs (20 atoms): 40 s (90 k-points, 2 steps) and 54 s (20 k-points, 11 steps) on 16 vCPUs (Intel Xeon).", "r²SCAN+D3 single point with band energies (20 atoms, 20 k-points, bands at 59 k-points): 25 s on 16 vCPUs (Intel Xeon).", "r²SCAN+D3 single point with band energies, 5 runs (20 atoms, 20 k-points): from 12 s (bands at 4 k-points) to 24 s (bands at 18 k-points) on 4 vCPUs (Intel Xeon), summing to 88 s.", "s-dftd3, D3 dispersion energies at several volumes (20 atoms): 1 s on 4 vCPUs (AMD EPYC).", "Together these used 41 vCPU-minutes."]}}